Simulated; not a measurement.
{"formula": "LaVO4", "space_group": "P2_1/c", "property": "the gap in a hybrid made for molecules, with unscreened exchange at long range", "method": {"name": "a long-range corrected hybrid, starting from the crystal as relaxed in r²SCAN", "program": "dft", "settings": {"hybrid": "CAM-B3LYP"}, "run_in": "CAM-B3LYP", "as_run": ["The DFT code calculated the crystal as relaxed in r²SCAN, with no atom moved, in CAM-B3LYP, which has 19% exact exchange at short range and 65% at long range, with parameters fitted to molecules."], "in_general": "CAM-B3LYP (Yanai et al., 2004) and LC-ωPBE (Vydrov and Scuseria, 2006) lack a crystal's screening. Spin–orbit coupling and zero-point motion are left out. Allowing for those, in our tests CAM-B3LYP's gaps were 1 to 3 eV too wide in semiconductors and main-group oxides, and LC-ωPBE's 4 to 5, reaching 5 and 7 with partly filled d shells. CAM-B3LYP was within about 1 eV in alkali halides and alkaline-earth fluorides. The DFT code gives the levels and the moments. Our own scripts find the band edges, taking levels between the k-mesh's points from a like hybrid of shorter range."}, "notes": ["The DFT code calculated the crystal as relaxed in r²SCAN, with no atom moved, in CAM-B3LYP, which has 19% exact exchange at short range and 65% at long range, with parameters fitted to molecules."], "values": {"band_gap_by_CAM-B3LYP_in_eV": 8.37}, "structure": {"cell": {"a": 6.724, "b": 7.29, "c": 8.4, "beta": 125.73}, "sites": [["La", "4e", 0.1756, 0.1564, 0.2781], ["V", "4e", 0.3138, 0.6649, 0.1988], ["O", "4e", 0.1116, 0.6562, 0.6141], ["O", "4e", 0.1814, 0.0016, 0.7541], ["O", "4e", 0.3424, 0.6054, 0.0181], ["O", "4e", 0.391, 0.2202, 0.1183]], "relaxed_in": "r²SCAN", "starting_structure": "a measured one from the Crystallography Open Database"}, "notes_on_the_results": {"notes": ["Band gap (CAM-B3LYP): 8.37 eV, indirect, from the zone-boundary point k = (0.5, 0, 0) to a point near k = (0.5, 0.38, 0). The least direct gap is 8.49 eV, at a point near k = (0.33, 0.11, 0.2). r²SCAN's own gap is 3.94 eV, and its least direct gap is 4.03 eV. Here k is in the reciprocal axes of the conventional cell."]}, "run_times": {"this_calculation": ["CAM-B3LYP single point (24 atoms, 20 k-points): 6.8 min on 16 vCPUs (AMD EPYC).", "The DFT code, double-range-separated hybrid single point with band energies (24 atoms, 20 k-points, bands at 8 k-points): 3.2 min on 16 vCPUs (AMD EPYC).", "Together these used 2.7 vCPU-hours."]}}